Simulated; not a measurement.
{"formula": "Pt2PTe2", "space_group": "P6_3/mmc", "property": "band gap", "method": {"name": "HSE06, without phonons or spin–orbit coupling", "program": "dft", "known_error": "In our tests HSE06 closed several narrow gaps, of up to 0.3 eV, and an optical one of 0.75 eV. A zero can also be false where the real crystal has a lower symmetry."}, "notes": ["The calculation keeps the crystal's symmetry, so it could miss a gap that needs orbitals or charges to order, or atoms to pair."], "values": {"band_gap_eV": 0.0, "band_gap_with_spin_orbit_eV": null}, "structure": {"cell": {"a": 3.889, "c": 16.298}, "sites": [["P", "2c", "1/3", "2/3", 0.25], ["Pt", "4e", 0, 0, 0.1674], ["Te", "4f", "1/3", "2/3", 0.5828]], "relaxed_in": "r²SCAN+rVV10", "starting_structure": "a guess, made by putting other elements into a structure that a learned potential had relaxed, and scaling its cell"}, "ground_state": {"method": "r²SCAN+rVV10", "program": "dft", "energy_above_hull_meV_per_atom": 246, "band_gap_eV": 0.0, "band_gap_with_spin_orbit_eV": 0.0, "magnetic_order": "none"}, "notes_on_the_results": {"notes": ["HSE06 with spin–orbit coupling wasn't run, since so plain a metal would have no gap with it either."]}, "run_times": {"this_property": ["HSE06 single point with band energies (10 atoms, 98 k-points, bands at 6 k-points): 26 s on 16 vCPUs (AMD EPYC).", "HSE06 single point (10 atoms, 98 k-points): 14 s on 16 vCPUs (AMD EPYC).", "Together these used 11 vCPU-minutes."]}}